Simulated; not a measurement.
{"formula": "Pd6SnTe2", "space_group": "I4mm", "property": "orbital make-up of the electronic states", "method": {"name": "r²SCAN, with Löwdin's projections of the states", "program": "our DFT code", "known_error": "In our tests on 61 crystals, our DFT code and VASP agreed within 0.05 eV on a centre and 1 point on a share nine times in ten, but another choice of orbitals often changes a share by 10 to 60% of itself, and typically moves a centre by 0.1 eV, or by 0.3 for an early metal's d and 0.7 for a metal's p."}, "notes": ["Our DFT code projects the states on free atoms' orbitals, made orthogonal by Löwdin's method, and our own script averages over energy, so counts and shares are approximate.", "A shell's centre is the mean energy of the middle 80% of its filled states, over all its element's atoms, and its marks are the means around their 10% and 90% points. Its count includes its share of the bonds, so a formally empty shell has one too.", "Energies are from the Fermi level, and states are counted down to −12 eV, or −17 for Sn 5s, Sn 5p, Te 5s and Te 5p. A shell may have gaps between its marks, so its centre is a mean and needn't be a level. Weight in a distant band can pull a mark far out, and the centre too.", "Densities of states are of both spins, and are converged to about 5%, except beside narrow peaks and in dips. Those at the Fermi level are averaged over about 0.1 eV, so beside a steep edge they take in its tail.", "The rest of the states lies in shells that aren't named, such as most elements' outer s, or in no orbital, as between the atoms. Most metals' empty p shells aren't projected on, so their neighbours' counts and shares take in part of that weight.", "These states are calculated without spin–orbit coupling, which would split Sn 5p and Te 5p."], "values": {"filled_shells": {"Pd 4d": {"electrons_per_atom": 9.3, "centre_eV": -3.11, "lower_mark_eV": -5.1, "upper_mark_eV": -1.4}, "Sn 5s": {"electrons_per_atom": 1.4, "centre_eV": -8.09, "lower_mark_eV": -9.7, "upper_mark_eV": -1.5}, "Sn 5p": {"electrons_per_atom": 2.5, "centre_eV": -4.41, "lower_mark_eV": -6.1, "upper_mark_eV": -1.3}, "Te 5s": {"electrons_per_atom": 1.8, "centre_eV": -12.17, "lower_mark_eV": -12.9, "upper_mark_eV": -6.1}, "Te 5p": {"electrons_per_atom": 4.1, "centre_eV": -4.05, "lower_mark_eV": -6.1, "upper_mark_eV": -0.7}}, "states_at_the_fermi_level_per_eV_per_atom": 0.4, "mean_states_per_eV_per_atom_in_ranges_from_the_fermi_level": {"−1.5 to 0 eV": 0.62, "−0.3 to 0 eV": 0.37, "0 to 0.3 eV": 0.46, "0 to 1.5 eV": 0.44}, "shares_at_the_fermi_level_percent": {"Pd 4d": 50, "Te 5p": 32, "Sn 5p": 9, "Te 5s": 1, "Sn 5s": 1, "the rest": 8}, "states_at_the_fermi_level_per_eV_per_atom_of_its_element": {"Pd 4d": 0.3, "Sn 5s": 0.028, "Sn 5p": 0.33, "Te 5s": 0.022, "Te 5p": 0.58}}, "structure": {"cell": {"a": 4.051, "c": 20.812}, "sites": [["Pd", "2a", 0, 0, 0], ["Pd", "2a", 0, 0, 0.3009], ["Pd", "4b", 0, 0.5, 0.094], ["Pd", "4b", 0, 0.5, 0.4053], ["Sn", "2a", 0, 0, 0.4981], ["Te", "2a", 0, 0, 0.1752], ["Te", "2a", 0, 0, 0.8169]], "relaxed_in": "r²SCAN", "starting_structure": "a calculated one from the Alexandria database"}, "ground_state": {"method": "r²SCAN", "program": "our DFT code", "energy_above_hull_meV_per_atom": 16, "magnetic_order": "none"}, "notes_on_the_results": {"notes": ["Within 1.5 eV of the Fermi level the density of states, per eV and atom and averaged over about 0.1 eV, is highest (1.17) at the lower end of that range. Within 1.5 eV of the Fermi level it is lowest (0.32) at +1.05 eV."]}, "run_times": {"this_property": ["Our DFT code, r²SCAN single point with density of states (9 atoms, 9×9×9 k-mesh, 17×17×17 k-mesh for the density of states): 59 s on 16 vCPUs (AMD EPYC)."]}}